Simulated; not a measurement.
{"step": "Ru(PF3)5* → Ru(PF3)4* + PF3*", "covered_by": "PF3*, 3 in the cell, or 1.9 a nm²", "face": "Ru(0001)", "about": "Part of a network of reactions for the thermal atomic layer deposition of Ru on itself. The slab was cut from the crystal at rev-vdW-DF2's lattice (a = 2.711, c = 4.276 Å), and is 6.4 Å thick, with its lowest 50% of atoms held. In rev-vdW-DF2's tests of this slab with Cl, CO and an adatom, a finer k-mesh than the energies' moved an energy of adsorption by up to 0.01 eV (0.5%), a wider cell (where the site was the same) by 0.01 eV (0.6%), and more held layers by 0.07 eV (3.3%), where the percentages are of those energies' mean size.", "method": "Plane-wave PAW DFT in our DFT code. rev-vdW-DF2 made the structures and vibrations, from starts that learned potentials proposed, and r²SCAN+rVV10, optB88-vdW and RPBE are single points on those structures. optB88-vdW is close kin to rev-vdW-DF2, so their agreement shows little. RPBE has no dispersion, so it binds large fragments too weakly, to the slab and to each other. A star marks what is adsorbed. Energies are electronic, with no zero-point energy unless they say so. PET-MAD ran with D3 dispersion. The slab is Ru100, with its lowest 50 atoms held, in a cell of 1.59 nm² by 27.5 Å, with a dipole correction. Its k-mesh is 2×2 shifted for structures and 3×3 shifted for energies, which are extrapolated from a Gaussian smearing of 0.2 eV. Each energy had a search for lower electronic states. rev-vdW-DF2's also tested for a magnet, and the other methods have spin only where it found one. In a bond or a structure the slab's atoms are marked (s) and the layer's (l), and z is from the slab's highest atom under the layer alone. Atoms count as bonded within 1.22 times the sum of their covalent radii plus 0.1 Å, and hollows of different stacking aren't told apart. Wavenumbers are with the slab held still, so by the reduced mass the stretch of a bond to one of its atoms is too low, by up to about half where that atom is much the lighter. The layer is held still too, so the stretch of a heavy atom's bond to one of its light atoms can be several times too low. The layer's copies are spectators, and whatever the equation names is added to them. Every structure has that same count, which stay whole on the slab but are arranged anew, and its energy is taken against the layer alone, as its own search arranged it, which needn't be the lowest way. What is added can squeeze the spectators into the rest of a small cell, which can cost more than on a wide face at this coverage. Only a metal atom that is added, bare or in a complex, may bond to spectators, and not if one of its ligands is their like. Any other bond to one counts as another species, and so as another step. Whether such a layer would form, or last at a process's temperature, isn't tested here. Each reactant and product is at its lowest found, in a cell of its own with the whole layer. But Ru(PF3)5* was sought by landing the free molecule, so a lower form may lie behind a barrier. A path may pass through such a form, and the values still count from the given one.", "the_layer_alone_in_rev-vdW-DF2": {"copies_by_their_bonds": {"P to 1 Ru": 3}}, "search": "The learned potential PET-MAD began 18 scans and 40 guesses with the bonds half made, tried tops in 80 further arrangements of the spectators, and refined the lowest. DFT tried 2 of its lowest paths, and a lower one may exist. Moves between sites, of the spectators too, are taken to be faster than the step.", "known_errors": ["Against 15 barriers of small molecules on Ru, Rh, Ir and NiAl, derived from measurements (three are those of functionals that match molecular beams, one of them RPBE), the mean absolute error was 0.41 eV (46% of the mean size) in rev-vdW-DF2, 0.50 (55%) in r²SCAN+rVV10, 0.35 (39%) in optB88-vdW and 0.16 (18%) in RPBE. On average rev-vdW-DF2 put the 7 from the gas 0.56 eV (77%) too low, the 5 splittings on the surface 0.29 eV (31%) too low and the 3 recombinations 0.28 eV (22%) too high. In rev-vdW-DF2, 29 differences between them of over 0.2 eV (0.87 on average) were 58% off, and 86% had the right sign. So rev-vdW-DF2 missed our pass mark (0.2 eV and 25%, with differences under 50% off and 85% right in sign). RPBE met it. Trends between faces are barely tested. No measured case had a halogen, a precursor or a large ligand, or was on Mo or a silicide.", "In all 26 whole reactions that were checked against tabulated enthalpies (of metal halides, carbonyls and RuO₄), all four methods put the way from the gaseous precursor to the film too far uphill, by a mean 1.6 to 1.9 eV a molecule (47% to 57% of the mean size). Their spread doesn't show this error, and how it's shared among the steps is unknown.", "That check is of clean faces. Among spectators only two values were checked, water's binding among O on Ru and CO's barrier to burning among O on Rh (with 0.44 of a layer, against the measured 0.5), and the mean absolute error was 0.18 eV (20% of the mean size) in rev-vdW-DF2, 0.33 (37%) in r²SCAN+rVV10, 0.18 (21%) in optB88-vdW and 0.27 (30%) in RPBE. These are too few for a pass.", "A lower arrangement may exist. A fragment that is no step's reactant has seldom had such a start.", "Of 161 random states and tops on covered faces, a search twice as long from another seed found one lower by over 0.1 eV for 29 (18%), by 1.12 eV at most, and only a higher one for 25. It found one for 1 of the 2 that had none.", "In 14 random cases with no spin in the narrower cells, VASP's r²SCAN+rVV10 gave the saddles' heights over their two ends within 0.008 eV of this program's on average (1.0% of their mean size), and 0.04 eV at worst."], "outcome": "The top is a saddle that was converged on DFT's forces, with a negative curvature along its mode. DFT relaxations from its two sides gave the structures before and after it. Those could stop at 0.05 eV/Å, so either may be a shelf and no true minimum. The saddle's mode hardly changes the reacting Ru–P distance, so it's mainly another motion, such as a turn, a slide or an approach to the slab.", "top_above_the_reactants_eV": {"covered": {"rev-vdW-DF2": 0.37, "r²SCAN+rVV10": 0.04, "optB88-vdW": 0.32, "RPBE": 1.62, "range": "1.58 eV, 269% of their mean size (0.33 eV without RPBE)"}, "clean": {"rev-vdW-DF2": 0.44, "r²SCAN+rVV10": 0.15, "optB88-vdW": 0.4, "RPBE": 1.64}}, "top_above_the_free_molecule_eV": {"covered": {"rev-vdW-DF2": -0.27, "r²SCAN+rVV10": -0.89, "optB88-vdW": -0.67, "RPBE": 2.09, "range": "2.98 eV, 304% of their mean size (0.62 eV without RPBE)", "signs": "differ, but only by RPBE's"}, "clean": {"rev-vdW-DF2": -0.07, "r²SCAN+rVV10": -0.64, "optB88-vdW": -0.34, "RPBE": 2.06}}, "rise_of_the_top_from_the_clean_face_eV": {"rev-vdW-DF2": -0.2, "r²SCAN+rVV10": -0.25, "optB88-vdW": -0.33, "RPBE": 0.03, "range": "0.36 eV, 178% of their mean size (0.13 eV without RPBE)", "signs": "too near zero to tell"}, "rates": {"about": "By transition-state theory, at kT/h over the highest in free energy of the top and the two sides, with no tunnelling, diffusion or count of equivalent paths. Where two fragments meet, a constant is per site, and is to be multiplied by both coverages. The adsorbate's atoms vibrate harmonically on a rigid slab, with imaginary modes and those under 50 cm⁻¹ raised to that, which understates the entropy of what is loosely bound. They leave out the layer's own vibrations and the entropy of its arrangements. The products apart have no energy here, so no rise to them is counted.", "°C": [200, 300, 400], "forward": {"rev-vdW-DF2_zero_point_change_to_the_top_eV": 0.0, "rev-vdW-DF2_prefactor_over_the_top_at_300_°C_per_s": "1.2e+11", "log10_rate_constant_per_s": {"rev-vdW-DF2": [7.2, 7.9, 8.4], "r²SCAN+rVV10": [10.7, 10.7, 10.8], "optB88-vdW": [7.8, 8.3, 8.7], "RPBE": [-6.2, -3.2, -1.1], "range": [16.9, 13.9, 11.9], "range_without_RPBE": [3.5, 2.8, 2.4]}}, "from_the_gas": {"about": "Of an ideal gas that is trapped at every collision, and then either leaves or takes this step, on 15 sites a nm². It assumes a free way to where the path begins, which may be a ready hole in the layer, so the real chance may be orders of magnitude lower.", "collisions_per_site_and_s_at_10_Pa": [3500.0, 3200.0, 2900.0], "log10_chance_per_collision_if_the_way_in_is_free": {"rev-vdW-DF2": [-4.4, -4.7, -4.9], "r²SCAN+rVV10": [0.0, -0.1, -0.4], "optB88-vdW": [-0.4, -1.2, -1.9], "RPBE": [-29.5, -25.4, -22.5], "range": [29.5, 25.3, 22.1], "range_without_RPBE": [4.4, 4.6, 4.5]}}}, "in_rev-vdW-DF2": {"apart": {"Ru(PF3)5*": "no bond to the slab"}, "along_the_path": {"before": {"eV_against_the_top_on_the_structures_mesh": -0.34, "parting_Ru1–P15_Å": 2.26, "bonded": "no bond to the slab"}, "top": {"eV_against_the_top_on_the_structures_mesh": 0.0, "parting_Ru1–P15_Å": 2.32, "bonded": "no bond to the slab"}, "after": {"eV_against_the_top_on_the_structures_mesh": -2.01, "parting_Ru1–P15_Å": 4.43, "bonded": "Ru to 2 Ru; P to 2 Ru; F to 1 Ru (×2); P to 1 Ru"}}, "at_the_top": {"bonds_to_the_slab_Å": "none, and the nearest contact is 2.71 Å", "own_bonds_Å": {"Ru1–P3": 2.29, "F2–P3": 1.57, "P3–F4": 1.57, "P3–F5": 1.57, "Ru1–P7": 2.29, "F6–P7": 1.57, "P7–F8": 1.57, "P7–F9": 1.57, "Ru1–P11": 2.25, "F10–P11": 1.57, "P11–F12": 1.57, "P11–F13": 1.57, "Ru1–P15": 2.32, "F14–P15": 1.6, "P15–F16": 1.59, "P15–F17": 1.59, "Ru1–P19": 2.3, "F18–P19": 1.57, "P19–F20": 1.57, "P19–F21": 1.58}, "bader_charge_e": 0.02, "bader_charges_e": {"Ru1": 0.04, "F2": -0.78, "P3": 2.4, "F4": -0.8, "F5": -0.81, "F6": -0.78, "P7": 2.4, "F8": -0.81, "F9": -0.81, "F10": -0.78, "P11": 2.46, "F12": -0.79, "F13": -0.78, "F14": -0.79, "P15": 2.25, "F16": -0.81, "F17": -0.81, "F18": -0.78, "P19": 2.39, "F20": -0.78, "F21": -0.81}, "work_function_eV": {"the_layer_alone": 5.58, "with_it": 4.91}, "wavenumbers_cm-1": "52i 22 23 28 31 42 45 52 56 63 74 74 87 92 106 107 112 128 153 158 169 174 191 196 196 198 201 205 207 210 270 286 293 294 315 335 349 357 362 371 376 392 407 469 470 477 479 501 735 751 790 800 805 806 816 821 839 846 854 867 869 873 875", "to_the_nearest_spectators_Å": ["F9–F(l) 2.79", "F16–P(l) 3.30", "F17–P(l) 3.35"], "structure_Å": "Ru1 0.00 0.00 3.54; F2 -1.45 2.61 4.86; P3 -1.15 1.98 3.45; F4 -2.60 2.06 2.88; F5 -0.49 3.27 2.84; F6 1.80 -2.38 4.87; P7 1.34 -1.86 3.46; F8 0.84 -3.23 2.88; F9 2.77 -1.74 2.84; F10 -0.33 -1.62 6.41; P11 -0.31 -0.20 5.76; F12 0.72 0.49 6.73; F13 -1.63 0.36 6.41; F14 -2.52 -1.60 4.51; P15 -1.91 -1.24 3.08; F16 -3.29 -0.66 2.56; F17 -1.93 -2.76 2.61; F18 3.00 0.53 4.71; P19 1.93 1.22 3.78; F20 1.74 2.56 4.58; F21 2.94 1.76 2.70; F(l) 3.78 -4.33 3.06; P(l) -6.58 -0.65 2.19; P(l) -3.73 -5.55 2.19"}}, "notes": ["On the clean face, the saddle's mode hardly changes the reacting Ru–P distance, so it's mainly another motion, such as a turn, a slide or an approach to the slab.", "Past the top further bonds part, to give Ru(PF3)3* + 2 PF3*, so the path doesn't end at the equation's products.", "In RPBE the reactant lies above the free molecule at this structure, so barriers and rates from that state mean little there."], "doubts": ["The barrier to getting through the layer from the gas has no estimate here, and may be what limits this step."], "run_times": ["a search for a fragment's layers with the learned potential PET-MAD (152 atoms): 3,733 s on 16 vCPUs (AMD EPYC).", "anneals by molecular dynamics, and relaxations with a learned potential, and not DFT (112 atoms): 30 s on one shared H100.", "relaxations with a learned potential, and not DFT (112 atoms): 1 s on one shared H100.", "rev-vdW-DF2 relaxation of a slab in our DFT code, 4 runs (112 atoms): 169 to 1,032 s each on 16 vCPUs (AMD EPYC, Intel Xeon).", "rev-vdW-DF2 single point on a slab in our DFT code, with a search for lower electronic states, 3 runs (112 atoms): 56 to 1,360 s each on 16 vCPUs (AMD EPYC, Intel Xeon).", "a search for a fragment's poses with the learned potential PET-MAD (121 atoms): 1,424 s on 16 vCPUs (AMD EPYC).", "a search for a step's saddles with the learned potential PET-MAD, 2 runs (121 to 133 atoms): 2,306 to 4,576 s each on 16 vCPUs (AMD EPYC, Intel Xeon).", "a search for a fragment's poses among spectators with the learned potential PET-MAD (133 atoms): 550 s on 16 vCPUs (AMD EPYC).", "rev-vdW-DF2 search for a saddle and its ends in our DFT code, with the learned potential PET-MAD choosing the steps (133 atoms): 8,496 s on 16 vCPUs (AMD EPYC).", "r²SCAN+rVV10 single point on a slab in our DFT code, with a search for lower electronic states, 2 runs (112 to 133 atoms): 469 to 714 s each on 16 vCPUs (AMD EPYC, Intel Xeon).", "optB88-vdW single point on a slab in our DFT code, with a search for lower electronic states, 2 runs (112 to 133 atoms): 219 to 244 s each on 16 vCPUs (AMD EPYC, Intel Xeon).", "RPBE single point on a slab in our DFT code, with a search for lower electronic states, 2 runs (112 to 133 atoms): 121 to 227 s each on 16 vCPUs (AMD EPYC, Intel Xeon).", "a run of our DFT code that needed more memory (133 atoms): 837 s on 16 vCPUs (Intel Xeon).", "rev-vdW-DF2 single point on a slab in our DFT code, with a search for lower electronic states (133 atoms): 1,101 s on 32 vCPUs (Intel Xeon).", "rev-vdW-DF2 force constants of an adsorbate by finite differences in our DFT code, 4 runs (133 atoms): 1,303 to 1,992 s each on 16 vCPUs (AMD EPYC, Intel Xeon)."]}